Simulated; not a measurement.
{"material": "amorphous SiO₂/largely crystalline HfO₂ with an oxide layer of 75% Zr and 25% Ce", "family": "dipole layers between amorphous silica and largely crystalline hafnia", "design": {"dopant": "Ce", "codopant": "Zr", "share": 75}, "added_cations_1e14_per_cm2": {"Ce": 1.81, "Zr": 5.44}, "method": "Learned potentials made this structure. NEP89 quenched the two films, and PET-MAD relaxed them, and then, with every mass set to 25 u, melted the middle of the stack at 5000 K, held it at 3200 K for 4.5 ps, cooled it to 1400 K in 9 ps and then to 100 K, and relaxed it. r²SCAN at 500 eV (PAW, Γ point, dipole correction) then relaxed it for up to 12 steps, towards 0.12 eV/Å. Atoms tagged 0 stayed where the potentials put them, and those tagged 2 moved as one body. The undoped stacks' and crystalline oxides' values were calculated beforehand in the DFT code, with the same PAW files. A threshold shift is the vacuum step of a blank, which is the same stack with a layer of HfO₂, less this stack's.", "check_against_measurements": "This method missed its check: for six elements, differences between mean shifts were 0.32 V off, where 0.25 was allowed and predicting no change gives 0.44. That supports a large change's direction, and not its size. The other quantities are unchecked. No measured shift was compared for Ce. No measured shift was compared for Zr.", "limits": "There is no silicon channel, gate metal or fixed charge, and the layer was put at the interface by hand. The potentials have no explicit long-range electrostatics. PET-MAD's energies favour large dipoles more than r²SCAN's do, so it probably exaggerates differences between layers. The slab's free faces can set its gap. The melt's height is fixed by an assumed volume for each oxide, which the added thickness mostly repeats.", "note": "This is one small glass. Its step scatters from glass to glass by 0.6 to 1.2 V, depending on the layer, so only the mean of many is a prediction. A state's shares are as the DFT code divides it among the atoms, and another division would give other shares.", "zero_of_the_shifts": "The blank only adds HfO₂ to HfO₂, which should shift nothing, yet its vacuum step lies 0.26 ± 0.05 V from that of the stack with no layer, for an unknown cause. So the zero of these shifts is unsure by about that much, and those from the blank were mostly more negative than the measured ones.", "threshold_shift_of_all_cells_V": {"mean": -0.289, "standard_error": 0.06, "cells": 124, "mean_from_the_stack_with_no_layer": -0.02}, "r2SCAN": {"vacuum_step_hafnia_less_silica_eV": -1.837, "slab_gap_eV": 1.371, "highest_filled_state_shares": {"O": 0.95, "Si": 0.03, "Hf": 0.0, "Zr": 0.02, "Ce": 0.0}, "lowest_empty_state_shares": {"O": 0.05, "Si": 0.0, "Hf": 0.0, "Zr": 0.0, "Ce": 0.94}, "threshold_shift_V": 0.218, "largest_force_left_eV_per_angstrom": 0.1, "dopants": {"Ce": {"effective_coordination_number": 6.44, "oxygen_bond_angstrom": 2.316, "share_of_its_oxygens_on_Si": 0.25, "share_of_its_oxygens_on_Hf": 0.81}, "Zr": {"effective_coordination_number": 5.87, "oxygen_bond_angstrom": 2.121, "share_of_its_oxygens_on_Si": 0.58, "share_of_its_oxygens_on_Hf": 0.55}}, "Si_O_Si_bridges": 37, "oxygens_on_one_Si": 22, "O_O_bonds": 0}, "structure_from_the_learned_potentials": {"cell_angstrom": [10.5, 10.5, 29.0], "elements": "O O O O O O Si Si O Si Si O Si Si O O O Si O O O O O Si O Si O O O O O O Si O O Si Si Si O Si O O O O Si O O O Si O O Si Si Si O Si O O O Si O Si O O O Si O O O Si O O O Hf O Hf O O Hf O O O O O Hf Hf O O O O O O Hf O Hf O O O O Hf O O O O O O Hf Hf Hf Hf O O Hf O O O Hf Hf O O O Hf O O O Hf Hf Hf O Hf O O O Hf Hf O O Hf O O O O O Hf O Zr O Zr O O Zr O O Zr O O O O O Ce O O Ce Zr O O Zr O", "tags": "010010110101110000001111100001100101110110010101000011100010001111111111211221122212122212112112111122211112121122222122212122222121121112112111111111111111111111111111", "positions_angstrom": [[6.141, 8.973, 7.331], [2.935, 4.488, 13.118], [9.391, 1.949, 9.091], [10.166, 5.298, 6.285], [0.738, 7.686, 9.947], [6.963, 2.756, 8.444], [8.354, 3.206, 9.2], [10.366, 4.149, 15.35], [1.742, 6.793, 5.513], [4.638, 8.825, 10.561], [8.683, 5.002, 6.891], [8.767, 0.486, 11.227], [7.988, 5.201, 11.312], [5.189, 6.404, 16.687], [5.403, 3.307, 6.486], [3.148, 7.397, 7.69], [1.824, 9.548, 8.014], [3.17, 6.574, 6.285], [3.683, 3.306, 8.464], [4.172, 9.455, 9.08], [5.817, 9.848, 10.975], [0.088, 4.978, 16.789], [0.05, 7.994, 12.522], [3.804, 3.337, 10.092], [4.748, 7.252, 10.272], [0.199, 6.823, 6.035], [8.494, 9.266, 6.607], [4.538, 7.1, 5.557], [6.724, 8.22, 5.036], [2.309, 3.556, 10.651], [8.804, 10.213, 18.348], [7.877, 6.436, 6.67], [0.592, 8.653, 8.601], [4.601, 4.646, 10.677], [10.077, 9.801, 9.084], [9.014, 0.417, 9.601], [0.188, 6.916, 11.298], [1.664, 1.573, 13.082], [7.638, 0.006, 8.845], [7.268, 9.0, 14.647], [2.613, 2.2, 14.344], [3.407, 5.007, 6.537], [8.854, 4.558, 8.465], [1.149, 5.656, 11.66], [5.357, 8.448, 5.974], [9.245, 6.197, 11.157], [4.016, 9.436, 6.316], [0.891, 0.332, 13.844], [8.147, 7.855, 5.825], [7.968, 3.675, 6.206], [6.979, 1.038, 6.498], [7.304, 10.127, 7.319], [1.752, 4.21, 12.02], [5.385, 5.817, 9.921], [2.721, 0.989, 12.07], [4.506, 4.257, 7.452], [0.11, 7.644, 7.437], [5.345, 5.358, 8.366], [0.863, 2.93, 12.608], [3.329, 9.028, 7.765], [9.567, 7.525, 5.057], [6.842, 2.643, 6.834], [8.224, 3.672, 10.738], [1.611, 10.015, 18.302], [3.826, 8.998, 12.06], [8.094, 0.904, 12.661], [4.611, 2.066, 10.601], [8.072, 10.036, 13.618], [6.906, 5.931, 10.374], [3.471, 3.64, 14.383], [4.79, 5.215, 17.81], [6.675, 6.009, 16.193], [10.409, 3.595, 23.962], [3.309, 3.61, 17.808], [1.629, 2.309, 18.174], [10.407, 10.285, 22.437], [5.158, 9.167, 22.15], [7.014, 10.457, 20.265], [5.272, 1.126, 19.82], [5.157, 6.445, 21.95], [5.158, 3.915, 22.14], [6.906, 3.596, 23.96], [4.776, 0.203, 14.146], [8.657, 9.17, 22.144], [10.41, 3.924, 18.694], [6.907, 5.034, 22.43], [10.41, 6.401, 23.902], [10.405, 1.152, 23.914], [5.954, 8.256, 14.084], [1.657, 9.165, 22.145], [0.002, 7.595, 19.432], [0.065, 10.01, 16.125], [1.657, 7.693, 23.534], [3.561, 9.647, 16.155], [5.128, 6.507, 19.831], [8.658, 3.92, 22.148], [8.748, 2.114, 13.509], [0.293, 2.635, 15.633], [5.029, 3.355, 14.193], [5.478, 1.017, 16.006], [5.165, 1.194, 21.953], [8.658, 6.448, 21.948], [3.404, 8.841, 23.964], [8.602, 5.2, 18.253], [8.893, 2.577, 18.161], [3.526, 5.331, 20.36], [1.857, 6.38, 15.762], [1.658, 2.446, 23.539], [8.733, 1.244, 19.806], [5.157, 7.694, 23.537], [8.429, 7.751, 17.815], [4.962, 9.856, 18.768], [10.41, 5.032, 22.431], [3.408, 6.399, 23.906], [1.662, 6.442, 21.948], [10.406, 8.843, 23.961], [3.407, 10.28, 22.436], [1.806, 6.466, 19.742], [6.907, 6.402, 23.905], [6.908, 8.844, 23.963], [8.659, 1.2, 21.953], [3.365, 8.902, 18.051], [1.659, 3.913, 22.144], [6.311, 1.11, 17.922], [3.409, 3.593, 23.961], [3.408, 5.031, 22.431], [8.657, 7.698, 23.532], [5.159, 2.448, 23.535], [3.41, 1.151, 23.905], [8.55, 6.59, 19.765], [1.654, 1.193, 21.956], [3.404, 7.79, 19.836], [0.715, 5.214, 14.471], [6.908, 10.286, 22.438], [10.275, 8.898, 17.85], [1.818, 4.772, 18.615], [5.257, 7.632, 17.79], [8.658, 2.447, 23.539], [10.455, 2.454, 20.118], [10.326, 5.228, 20.267], [6.912, 1.153, 23.913], [8.502, 7.953, 14.899], [3.808, 1.923, 16.685], [1.476, 1.038, 19.85], [6.822, 5.316, 20.207], [8.722, 6.296, 16.301], [7.438, 4.933, 12.803], [6.913, 9.306, 18.36], [0.032, 7.486, 16.158], [6.879, 7.819, 19.844], [0.064, 8.841, 14.304], [6.59, 1.582, 12.631], [8.748, 4.437, 15.176], [7.168, 3.328, 13.952], [6.732, 2.555, 15.881], [2.165, 7.229, 17.662], [6.784, 9.749, 16.059], [4.051, 6.825, 15.587], [1.971, 8.0, 14.513], [1.606, 1.02, 16.161], [7.053, 2.479, 19.994], [4.597, 2.879, 19.095], [6.913, 3.438, 18.127], [4.029, 8.781, 14.206], [3.35, 0.445, 20.325], [10.392, 10.424, 20.337], [4.751, 0.709, 12.021], [2.997, 4.387, 15.816]]}, "structure_after_r2SCAN": {"cell_angstrom": [10.5, 10.5, 29.0], "elements": "O O O O O O Si Si O Si Si O Si Si O O O Si O O O O O Si O Si O O O O O O Si O O Si Si Si O Si O O O O Si O O O Si O O Si Si Si O Si O O O Si O Si O O O Si O O O Si O O O Hf O Hf O O Hf O O O O O Hf Hf O O O O O O Hf O Hf O O O O Hf O O O O O O Hf Hf Hf Hf O O Hf O O O Hf Hf O O O Hf O O O Hf Hf Hf O Hf O O O Hf Hf O O Hf O O O O O Hf O Zr O Zr O O Zr O O Zr O O O O O Ce O O Ce Zr O O Zr O", "tags": "010010110101110000001111100001100101110110010101000011100010001111111111211221122212122212112112111122211112121122222122212122222121121112112111111111111111111111111111", "positions_angstrom": [[6.141, 8.973, 7.331], [3.031, 4.427, 12.977], [9.391, 1.949, 9.091], [10.166, 5.298, 6.285], [0.815, 7.663, 9.891], [6.963, 2.756, 8.444], [8.353, 3.202, 9.188], [10.53, 4.002, 15.108], [1.742, 6.793, 5.513], [4.665, 8.788, 10.507], [8.683, 5.002, 6.891], [8.858, 0.435, 11.18], [8.016, 5.214, 11.251], [5.37, 6.264, 16.386], [5.403, 3.307, 6.486], [3.148, 7.397, 7.69], [1.824, 9.548, 8.014], [3.17, 6.574, 6.285], [3.683, 3.306, 8.464], [4.172, 9.455, 9.08], [5.87, 9.783, 10.924], [0.294, 4.876, 16.515], [0.096, 7.883, 12.396], [3.884, 3.315, 10.071], [4.732, 7.225, 10.22], [0.199, 6.823, 6.035], [8.494, 9.266, 6.607], [4.538, 7.1, 5.557], [6.724, 8.22, 5.036], [2.373, 3.447, 10.594], [8.964, 10.069, 18.044], [7.877, 6.436, 6.67], [0.592, 8.653, 8.601], [4.624, 4.643, 10.677], [10.077, 9.801, 9.084], [9.029, 0.415, 9.563], [0.252, 6.826, 11.172], [1.774, 1.471, 12.865], [7.638, 0.006, 8.845], [7.393, 8.867, 14.436], [2.773, 2.073, 14.102], [3.407, 5.007, 6.537], [8.854, 4.558, 8.465], [1.224, 5.578, 11.508], [5.357, 8.448, 5.974], [9.314, 6.124, 11.001], [4.016, 9.436, 6.316], [1.042, 0.216, 13.636], [8.147, 7.855, 5.825], [7.968, 3.675, 6.206], [6.979, 1.038, 6.498], [7.304, 10.127, 7.319], [1.804, 4.144, 11.926], [5.399, 5.808, 9.909], [2.81, 0.917, 11.816], [4.506, 4.257, 7.452], [0.11, 7.644, 7.437], [5.345, 5.358, 8.366], [0.934, 2.839, 12.5], [3.329, 9.028, 7.765], [9.567, 7.525, 5.057], [6.842, 2.643, 6.834], [8.172, 3.658, 10.727], [1.801, 9.875, 18.026], [3.844, 8.936, 11.973], [8.214, 0.848, 12.598], [4.792, 2.099, 10.553], [8.205, 9.97, 13.511], [6.917, 5.966, 10.361], [3.605, 3.521, 14.177], [4.999, 5.061, 17.494], [6.854, 5.892, 15.885], [10.616, 3.427, 23.628], [3.504, 3.491, 17.572], [1.844, 2.159, 17.896], [10.614, 10.117, 22.103], [5.364, 8.999, 21.816], [7.2, 10.295, 19.945], [5.467, 0.98, 19.504], [5.364, 6.277, 21.616], [5.365, 3.747, 21.806], [7.112, 3.428, 23.626], [4.891, 0.091, 13.989], [8.864, 9.002, 21.81], [10.6, 3.757, 18.39], [7.114, 4.866, 22.096], [10.616, 6.233, 23.568], [10.612, 0.984, 23.58], [6.092, 8.142, 13.839], [1.863, 8.997, 21.811], [0.195, 7.442, 19.161], [0.247, 9.91, 15.92], [1.863, 7.525, 23.2], [3.617, 9.521, 15.914], [5.328, 6.358, 19.515], [8.865, 3.752, 21.814], [8.887, 2.071, 13.399], [0.494, 2.513, 15.446], [5.152, 3.225, 13.968], [5.672, 0.938, 15.758], [5.372, 1.026, 21.619], [8.864, 6.279, 21.614], [3.611, 8.673, 23.63], [8.793, 5.052, 17.946], [9.082, 2.425, 17.872], [3.736, 5.153, 20.014], [2.004, 6.23, 15.506], [1.864, 2.278, 23.205], [8.918, 1.096, 19.482], [5.363, 7.526, 23.203], [8.621, 7.603, 17.557], [5.153, 9.74, 18.408], [10.616, 4.864, 22.097], [3.615, 6.23, 23.572], [1.868, 6.274, 21.614], [10.612, 8.674, 23.627], [3.614, 10.111, 22.102], [1.998, 6.312, 19.434], [7.113, 6.234, 23.571], [7.114, 8.675, 23.629], [8.865, 1.032, 21.619], [3.535, 8.76, 17.801], [1.866, 3.745, 21.81], [6.525, 1.0, 17.64], [3.615, 3.424, 23.627], [3.615, 4.863, 22.097], [8.863, 7.529, 23.198], [5.366, 2.28, 23.201], [3.617, 0.982, 23.571], [8.741, 6.436, 19.452], [1.86, 1.025, 21.622], [3.604, 7.637, 19.562], [0.826, 5.085, 14.2], [7.114, 10.117, 22.104], [10.448, 8.771, 17.617], [1.993, 4.617, 18.33], [5.425, 7.484, 17.495], [8.864, 2.279, 23.205], [10.653, 2.296, 19.823], [10.511, 5.063, 19.946], [7.118, 0.985, 23.579], [8.648, 7.848, 14.692], [4.0, 1.801, 16.434], [1.672, 0.884, 19.544], [7.015, 5.14, 19.871], [8.899, 6.171, 16.022], [7.54, 5.014, 12.778], [7.09, 9.151, 18.064], [0.203, 7.367, 15.924], [7.056, 7.653, 19.552], [0.202, 8.743, 14.133], [6.711, 1.513, 12.576], [8.91, 4.283, 14.994], [7.303, 3.301, 13.773], [6.865, 2.535, 15.682], [2.348, 7.078, 17.397], [6.898, 9.601, 15.845], [4.205, 6.668, 15.312], [2.105, 7.865, 14.288], [1.833, 0.873, 15.92], [7.255, 2.326, 19.727], [4.828, 2.75, 18.808], [7.103, 3.343, 17.884], [4.148, 8.639, 14.011], [3.552, 0.271, 19.99], [10.588, 10.253, 19.993], [4.856, 0.69, 11.913], [3.134, 4.242, 15.606]]}, "run_times": ["melt and quench of 2 cells with the learned potential PET-MAD, 64 runs (168 atoms): 2,177 to 7,781 s each on 4 vCPUs (AMD EPYC, Intel Xeon).", "r²SCAN relaxation, 128 runs (168 atoms): 385 to 3,536 s each on 16 vCPUs (AMD EPYC, Intel Xeon).", "HSE06 single point, 4 runs (168 atoms): 550 to 2,776 s each on 16 vCPUs (AMD EPYC, Intel Xeon)."]}